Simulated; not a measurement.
{"formula": "FrF3", "space_group": "P2_12_12_1", "property": "relaxed structure and formation energy", "method": {"name": "r²SCAN", "program": "dft", "known_error": "On oxides and halides in our tests, it missed measured formation enthalpies by 0.07 eV per atom and volumes by 1% on average."}, "notes": ["The values with spin–orbit coupling rest on a further run, with no atom moved. All the others leave it out.", "The hull is built from a list of measured and predicted phases of these elements, in the same method. Most of those were relaxed by a learned potential and then loosely by DFT, which in a few left the potential's cell as it was.", "A label such as F1 counts that element's sites, in the structure's order.", "The formation energy is relative to bcc Fr (a calculated form, as the solid has never been made) and F₂ molecules.", "Nearly all the compounds of Fr from which the hull is built are copies of like elements' compounds, so a missing competing phase is likelier than usual.", "DFT overbinds the F₃⁻ ion. In our test of the free ion, F⁻ and F₂ bind by 1.03 eV in CCSD(T), but by 1.76 in r²SCAN and 1.24 in HSE06. So a crystal that holds it can seem more stable than it is, by about that difference for each ion. In our tests on three salts of Br₃⁻ and I₃⁻, which are measured from the solid halogens, r²SCAN and HSE06 differed by under 0.1 eV, against 0.6 to 0.7 for those of F₃⁻.", "Francium has no stable isotope, so this crystal is radioactive.", "The gap of a halide in r²SCAN is typically 25 to 35% too narrow, by our tests.", "With spin–orbit coupling a gap in r²SCAN is usually too narrow, so it needn't be nearer the real one than the gap without."], "structure": {"cell": {"a": 4.7, "b": 7.401, "c": 10.452}, "sites": [["Fr", "4a", 0.0911, 0.0015, 0.3752], ["F", "4a", 0.0721, 0.7664, 0.6795], ["F", "4a", 0.074, 0.4223, 0.417], ["F", "4a", 0.1792, 0.4214, 0.8652]], "relaxed_in": "r²SCAN", "before_relaxation": {"source": "a guess, made by putting other elements into another crystal's structure, with its cell estimated from like compounds, by learned potentials and a fit to DFT's volumes", "space_group": "P2_1", "cell": {"a": 4.858, "b": 7.386, "c": 10.195, "beta": 90.53}, "sites": [["Fr", "2a", 0.0962, 0, 0.1273], ["Fr", "2a", 0.3984, 0.0053, 0.6284], ["F", "2a", 0.073, 0.772, 0.4294], ["F", "2a", 0.0773, 0.4211, 0.1664], ["F", "2a", 0.1838, 0.4279, 0.6126], ["F", "2a", 0.3222, 0.5821, 0.1097], ["F", "2a", 0.4341, 0.2394, 0.9401], ["F", "2a", 0.4367, 0.587, 0.6625]]}}, "values": {"formation_energy_eV_per_atom": -1.526, "energy_above_hull_meV_per_atom": 0, "band_gap_eV": 2.8, "gap_is_direct": false, "least_direct_gap_eV": 2.82, "density_g_per_cm3": 5.11, "volume_Å3_per_atom": 22.73, "magnetic_order": "none", "formation_energy_with_spin_orbit_eV_per_atom": -1.526, "band_gap_with_spin_orbit_eV": 2.65, "least_direct_gap_with_spin_orbit_eV": 2.66, "dimensions_of_bonding": 3, "is_polar": false, "nearest_neighbours_Å": {"F–F": 1.71, "Fr–F": 3.05}, "neighbours": {"Fr": "10 F at 3.05 to 3.31 Å [1 more F at 3.63 Å]", "F1": "1 F at 1.71 Å and 3 Fr (1 at 3.06, 1 at 3.10 and 1 at 3.20 Å)", "F2": "1 F at 1.73 Å and 4 Fr at 3.15 to 3.31 Å", "F3": "2 F at 1.71 and 1.73 Å (177° apart) and 3 Fr (1 at 3.05, 1 at 3.22 and 1 at 3.31 Å)"}, "lowest_mixture_of_other_formulas": [{"formula": "FrF2", "space_group": "I4/mmm", "share_of_atoms": 0.75, "formation_energy_eV_per_atom": -1.992, "structure_is_by_analogy": true}, {"formula": "F2", "space_group": "C2/c", "share_of_atoms": 0.25, "formation_energy_eV_per_atom": -0.048, "structure_is_from": "the Materials Project"}], "energy_above_that_mixture_meV_per_atom": -20}, "notes_on_the_results": {"notes": ["DFT reaches this structure both by itself and after a learned potential has taken the relaxation's first steps. No distortion of lower symmetry was looked for, except any that an order of spins or orbitals brings, so the crystal may be unstable against one.", "The crystal's relaxation began in space group P2_1 with 16 atoms in the primitive cell, and ended within 0.03 Å of the higher symmetry of space group P2_12_12_1.", "Rough estimates put some other structures of this formula higher. They rest partly on a stored DFT result in the DFT code's r²SCAN, and partly on a structure that a learned potential relaxed, and DFT didn't.", "The relaxed crystal is itself among the listed phases, one built by analogy with a form of RbF₃.", "No moments survive from a start with parallel spins.", "The band gap is indirect, from Γ to the zone-boundary point k = (0, 0.5, 0.5). The least direct gap lies at a point near k = (0.33, 0, 0.22). Here k is in the reciprocal axes of the conventional cell."]}, "run_times": {"relaxation_and_ground_state": ["The learned potential PET-MAD, first guess at the structure, which DFT may not use (16 atoms): 9 s on 4 vCPUs (AMD EPYC).", "r²SCAN single point, 3 runs (16 atoms): from 28 s (24 k-points) to 4.0 min (30 k-points, spin-polarised) on 4 vCPUs (Intel Xeon), summing to 7.2 min.", "r²SCAN relaxation, 2 runs (16 atoms): 55 s (112 k-points, 2 steps) and 2.8 min (30 k-points, 21 steps) on 16 vCPUs (Intel Xeon).", "r²SCAN relaxation (16 atoms, 16 k-points, 5 steps): 85 s on 4 vCPUs (Intel Xeon).", "r²SCAN single point with band energies, 2 runs (16 atoms, 30 k-points): 15 s (bands at 41 k-points) and 38 s (bands at 70 k-points) on 16 vCPUs.", "r²SCAN+SOC single point with band energies, 2 runs (16 atoms, 24 k-points): 94 s (bands at 14 k-points) and 13 min (with a search for the band edges over many further k-points) on 16 vCPUs.", "Together these used 5.8 vCPU-hours."]}}